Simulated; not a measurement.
{"formula": "Mg4AgGa5", "space_group": "P4/mmm", "property": "orbital make-up of the electronic states", "method": {"name": "r²SCAN, with Löwdin's projections of the states", "program": "our DFT code", "known_error": "In our tests on 61 crystals, our DFT code and VASP agreed within 0.05 eV on a centre and 1 point on a share nine times in ten, but another choice of orbitals often changes a share by 10 to 60% of itself, and typically moves a centre by 0.1 eV, or by 0.3 for an early metal's d and 0.7 for a metal's p."}, "notes": ["Our DFT code projects the states on free atoms' orbitals, made orthogonal by Löwdin's method, and our own script averages over energy, so counts and shares are approximate.", "A shell's centre is the mean energy of the middle 80% of its filled states, over all its element's atoms, and its marks are the means around their 10% and 90% points. Its count includes its share of the bonds, so a formally empty shell has one too.", "Energies are from the Fermi level, and states are counted down to −12 eV, or −17 for Ga 4s and Ga 4p. A shell may have gaps between its marks, so its centre is a mean and needn't be a level. Weight in a distant band can pull a mark far out, and the centre too.", "Densities of states are of both spins, and are converged to about 5%, except beside narrow peaks and in dips. Those at the Fermi level are averaged over about 0.1 eV, so beside a steep edge they take in its tail.", "The rest of the states lies in shells that aren't named, such as most elements' outer s, or in no orbital, as between the atoms. Most metals' empty p shells aren't projected on, so their neighbours' counts and shares take in part of that weight."], "caution": "The crystal's structure or ground state is in some doubt; see the notes after the results.", "values": {"filled_shells": {"Ag 4d": {"electrons_per_atom": 9.7, "centre_eV": -5.33, "lower_mark_eV": -6.6, "upper_mark_eV": -4.1}, "Ga 4s": {"electrons_per_atom": 1.4, "centre_eV": -6.07, "lower_mark_eV": -9.3, "upper_mark_eV": -1.6}, "Ga 4p": {"electrons_per_atom": 2.7, "centre_eV": -3.25, "lower_mark_eV": -7.5, "upper_mark_eV": -0.6}}, "states_at_the_fermi_level_per_eV_per_atom": 0.31, "mean_states_per_eV_per_atom_in_ranges_from_the_fermi_level": {"−1.5 to 0 eV": 0.33, "−0.3 to 0 eV": 0.33, "0 to 0.3 eV": 0.29, "0 to 1.5 eV": 0.32}, "shares_at_the_fermi_level_percent": {"Ga 4p": 63, "Ga 4s": 13, "Ag 4d": 2, "the rest": 22}, "states_at_the_fermi_level_per_eV_per_atom_of_its_element": {"Ag 4d": 0.062, "Ga 4s": 0.082, "Ga 4p": 0.4}}, "structure": {"cell": {"a": 2.978, "c": 20.305}, "sites": [["Mg", "2g", 0, 0, 0.1969], ["Mg", "2g", 0, 0, 0.3991], ["Ag", "1a", 0, 0, 0], ["Ga", "1d", 0.5, 0.5, 0.5], ["Ga", "2h", 0.5, 0.5, 0.0953], ["Ga", "2h", 0.5, 0.5, 0.2979]], "relaxed_in": "r²SCAN", "starting_structure": "a calculated one from the Alexandria database"}, "ground_state": {"method": "r²SCAN", "program": "our DFT code", "energy_above_hull_meV_per_atom": 77, "magnetic_order": "none"}, "notes_on_the_results": {"notes": ["Within 1.5 eV of the Fermi level the density of states, per eV and atom and averaged over about 0.1 eV, is highest (0.36) at −1.35 eV. Within 1.5 eV of the Fermi level it is lowest (0.28) at +0.35 eV.", "The remaining notes are on the crystal's structure and ground state.", "The crystal's relaxation moved far from the starting structure."]}, "run_times": {"this_property": ["Our DFT code, r²SCAN single point with density of states (10 atoms, 432 k-points, 1,936-point k-mesh for the density of states): 25 s on 16 vCPUs (AMD EPYC)."]}}